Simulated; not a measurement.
{"formula": "Sr2TaN3", "space_group": "Cmc2_1", "property": "doping limits", "method": {"name": "r²SCAN supercells of the charged native defects, at one k-point, corrected for their size, and set against HSE06's band edges", "program": "VASP 6.6.1, with our DFT code for the band edges and the permittivity, and pydefect 0.10.1 for the correction", "known_error": "Where two crystals' limits differed by 0.75 eV or more, the one with the lower value had reached the higher measured carrier density in 26 of 26 p-type pairs, mostly against three oxides, and 36 of 47 n-type ones, and in wide gaps the limits can be too hopeful by 0.7 eV or more."}, "notes": ["The limits are from vacancies of Sr, Ta and N; interstitial Sr, Ta and N; the antisites N on Sr, N on Ta, Sr on N, Ta on N, Ta on Sr and Sr on Ta. Net charges are in brackets, with any spin. With its electrons paired, each is taken at its usual charges, or, if it has none, at growing charges of both signs, up to one that is too great for it, and beyond 4 only as far as its ions' full charges lead. Unpaired electrons are tried where one of those states has a level for them. A listed state needn't be the defect's stable one anywhere in the gap, and at a high charge may include carriers that the host traps beside it. The supercell has 72 atoms, and its images lie 11.2 Å apart. There, at one mean-value k-point, away from Γ, VASP relaxed 110 defect structures with PBEsol, and then, with r²SCAN, each defect's best at each charge that it held. A relaxation stops, often at its first step in the second functional, once it is predicted to gain under 4 meV more in the first or 8 meV in the second, and that gain is counted. One that runs out of steps may have up to 50 meV left. The size correction (after Kumagai and Oba) uses a static permittivity of 9.3 to 12.9 by axis.", "A limit is the Fermi level at which the first of these native defects costs nothing, and says nothing of whether a dopant dissolves or is shallow.", "The remaining notes are on the crystal's structure and ground state.", "The gap in r²SCAN is typically 20 to 30% too narrow, by our tests."], "values": {"host_band_gap_eV": 3.29, "p_type_limit_above_valence_band_eV": 0.5, "n_type_limit_below_conduction_band_eV": -0.5, "growth_for_these_limits": "the best for each doping"}, "structure": {"cell": {"a": 11.783, "b": 6.869, "c": 5.579}, "sites": [["Sr", "8b", 0.1612, 0.1703, 0], ["Ta", "4a", 0, 0.345, 0.4732], ["N", "4a", 0, 0.3933, 0.1271], ["N", "8b", 0.1366, 0.198, 0.5318]], "relaxed_in": "r²SCAN", "starting_structure": "a guess, made by putting other elements into another crystal's structure, and relaxing or resizing it with learned potentials"}, "ground_state": {"method": "r²SCAN", "program": "our DFT code", "energy_above_hull_meV_per_atom": 0, "magnetic_order": "none"}, "notes_on_the_results": {"notes": ["Aligned by the mean electrostatic potential, HSE06's valence-band top lies 0.49 eV below r²SCAN's, and its conduction-band bottom 0.10 eV above r²SCAN's, whose gap is 2.69 eV with the supercell's settings. These values leave out spin–orbit coupling, which hardly changes the ground state's gap. HSE06 can make a gap this wide too narrow, and both limits too hopeful. In our tests the limits were up to 0.7 eV too hopeful in main-group oxides and nitrides, and the gaps fell shortest in salts, while those of titanates and a tantalate were about right. The chemical potentials are bounded by the crystal's competing phases, calculated in our DFT code with r²SCAN at 0 K, and by N₂ at 1000 K and 1 bar, with free energies from CODATA and the NIST-JANAF tables. Any lower form of its own formula is ignored.", "p-type limit: 0.50 eV, counted from the valence-band top into the gap. With the Fermi level there, Ta on Sr (3+) costs nothing. This is in the growth that favours p-type doping most, with chemical potentials, counted from the elements at 0 K, of −0.76 eV for Sr, −3.54 eV for Ta and −1.03 eV for N, in equilibrium with N₂ gas at 1000 K and 1 bar and solid Sr₅TaN₅ (structure by analogy). The limit depends on how stable solid Sr₅TaN₅ really is, for which only a predicted structure was used.", "In that growth, with the Fermi level at the valence-band top, the formation energies, in the order in which the donors would pin it, are −1.50 eV for Ta on Sr (3+), −0.27 eV for the N vacancy (2+, spin 1/2), 0.01 eV for interstitial Sr (2+), 0.25 eV for the N vacancy (+), 0.60 eV for Ta on Sr (2+, spin 1/2), 1.49 eV for Sr on N (3+), 2.40 eV for interstitial N (3+), 2.05 eV for interstitial N (2+, spin 1/2), 3.19 eV for Sr on N (2+, spin 1/2), 5.82 eV for N on Ta (3+, spin 1/2), 2.50 eV for interstitial N (+), 2.96 eV for interstitial Sr (+, spin 1/2), 6.44 eV for N on Ta (2+), 4.93 eV for Sr on N (+) and 5.23 eV for N on Sr (+). Where a defect costs more at a greater charge, by these energies it never takes that charge with the Fermi level in the gap. For a lower form of interstitial N (3+), interstitial Ta (5+), N on Sr (3+), N on Sr (2+), N on Ta (4+), N on Ta (+), a lower form of Sr on N (+), a lower form of Sr on N (3+), a lower form of Sr on N (2+, spin 1/2), Ta on N (2+), Ta on N (4+) and Ta on N (6+) there is only a rough estimate from PBEsol, by which each would pin the Fermi level later. Ta on Sr (3+) has 4 N at 1.95 to 2.06 Å, where Sr had 5 N at 2.54 to 2.99 Å (of which 1 N is now 3.24 Å away).", "n-type limit: −0.50 eV, counted from the conduction-band bottom into the gap, and so inside the band. Only with the Fermi level there would the Sr vacancy (2−) cost nothing. In a gap this wide, the error in that edge leaves it open whether n-type doping is hindered. This is in the growth that favours n-type doping most, with chemical potentials, counted from the elements at 0 K, of 0.00 eV for Sr, −0.23 eV for Ta and −2.64 eV for N, in equilibrium with elemental Sr and solid Ta₂N from the Materials Project.", "In that growth, with the Fermi level at the conduction-band bottom, the formation energies, in the order in which the acceptors would pin it, are 1.00 eV for the Sr vacancy (2−), 2.37 eV for Sr on Ta (3−), 2.64 eV for the N vacancy (3−), 1.79 eV for the N vacancy (2−, spin 1/2), 2.83 eV for interstitial N (3−), 6.90 eV for the Ta vacancy (5−), 1.39 eV for the N vacancy (−, spin 1), 4.62 eV for N on Sr (3−), 6.92 eV for the Ta vacancy (4−, spin 1/2), 3.53 eV for Sr on Ta (2−, spin 1/2), 3.64 eV for interstitial N (2−, spin 1/2), 8.17 eV for Ta on N (4−), 6.95 eV for Sr on N (3−), 9.37 eV for N on Ta (4−), 2.60 eV for interstitial N (−), 8.56 eV for N on Ta (3−, spin 1/2), 6.11 eV for Sr on N (2−, spin 1/2), 6.33 eV for Ta on N (2−), 8.48 eV for N on Ta (2−), 6.87 eV for N on Sr (−) and 9.56 eV for N on Ta (−, spin 1/2). Where a defect costs more at a greater charge, by these energies it never takes that charge with the Fermi level in the gap. For the Sr vacancy (−), N on Sr (5−), N on Sr (2−), N on Ta (6−), Sr on N (−), a lower form of Sr on N (3−), Ta on N (−) and Ta on N (3−) there is only a rough estimate from PBEsol, by which each would pin the Fermi level later. Around the Sr vacancy (2−), its 5 nearest N (at first 2.54 to 2.99 Å away) move by up to 0.6 Å outwards.", "The N vacancy (3+), N on Sr (4+), Sr on N (5+), Sr on N (4+) and Ta on N (8+) are left out, since each doesn't hold that charge here, and takes electrons from the valence band or from distant atoms. N on Ta (8−) is left out, since it doesn't hold that charge here, and gives electrons to the conduction band or to distant atoms. Whether a defect holds a charge was tested only in PBEsol or r²SCAN, so a state that is left out might be held with the Fermi level between r²SCAN's band edge and HSE06's. The n-type limit lies beyond r²SCAN's own band edge, so such a state could pin the Fermi level sooner. One of the runs for each of N on Sr (−) and Ta on N (2−) gave no usable energy, so a cheaper form may have been missed. A hole or an electron in a wide orbital that is made of a band's own states is taken to move with that band's edge from r²SCAN to HSE06. The formation energies above include that change, which is 0.10 eV for interstitial Sr (+, spin 1/2), 0.41 eV for Sr on N (3−) and 0.21 eV for Sr on N (2−, spin 1/2)."]}, "run_times": {"this_property": ["Our DFT code, r²SCAN single point (12 atoms, 48 k-points): 14 s on 4 vCPUs (Intel Xeon).", "Our DFT code, HSE06 single point (12 atoms, 48 k-points): 53 s on 16 vCPUs (Intel Xeon).", "Our DFT code, r²SCAN single point with band energies (12 atoms, 90 k-points, bands at 4 k-points): 20 s on 4 vCPUs (Intel Xeon).", "Our DFT code, r²SCAN DFPT Γ-point phonons, permittivity and Born charges with their ground state (12 atoms, 72 k-points, further k-points of its own for the field's response): 28 s on 16 vCPUs (AMD EPYC).", "pydefect, finite-size charge corrections, 155 runs: 1 to 4 s each on 4 vCPUs, summing to 5.5 min.", "Its runs, timed or not, include those on the perfect crystal, and any on an element, but not those behind its hull of competing phases."]}}